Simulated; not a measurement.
{"formula": "FrVOF3", "space_group": "Pbam", "property": "orbital make-up of the electronic states", "method": {"name": "r²SCAN+U (U = 1 eV on V), with Löwdin's projections of the states", "program": "our DFT code", "known_error": "In our tests on eleven compounds of Cr to Ni, VASP's U, which acts on other orbitals than our DFT code's, gave the d states 1 to 9 points more of the valence edge, in one made the lowest empty state another band's, and moved the d states' centre up by up to 0.4 eV and the anion's p down by up to 0.6 in the five where those were compared, while another choice of orbitals often changes a share by 10 to 60% of itself."}, "notes": ["Our DFT code projects the states on free atoms' orbitals, made orthogonal by Löwdin's method, and our own script averages over energy, so counts and shares are approximate.", "A shell's centre is the mean energy of the middle 80% of its filled states, over all its element's atoms, and its marks are the means around their 10% and 90% points. Its count includes its share of the bonds, so a formally empty shell has one too.", "What a shell has below the lowest energy that is counted, as in the 2s bands of N, O and F, is left out, so its count can be short.", "Energies are from the valence-band top, and states are counted down to −12 eV. A shell may have gaps between its marks, so its centre is a mean and needn't be a level. Weight in a distant band can pull a mark far out, and the centre too.", "The U lowers the filled states of the shell that it acts on and raises the empty ones, so these figures depend on its size.", "The shares of the highest filled and the lowest empty state are means over any states that are degenerate with them. Those within 0.3 eV can differ, since a flatter band nearby can outweigh that state.", "The rest of the states lies in shells that aren't named, such as most elements' outer s, or in no orbital, as between the atoms. Most metals' empty p shells aren't projected on, so their neighbours' counts and shares take in part of that weight.", "The values leave out spin–orbit coupling.", "The remaining notes are on the crystal's structure and ground state.", "Nearly all the compounds of Fr from which the hull is built are copies of like elements' compounds, so a missing competing phase is likelier than usual.", "In our tests on five chlorides and bromides, the gap in r²SCAN with a U was up to 1.5 eV too narrow. We have tested no fluoride, whose gap may be several eV too narrow.", "r²SCAN+U can choose the wrong magnetic order, or give one to a crystal that really has none.", "A U can give moments to a compound with one d electron that really has none, as it does the metal SrVO₃, and VO₂, whose ions really pair."], "caution": "The crystal's structure or ground state is in some doubt; see the notes after the results.", "structure": {"cell": {"a": 9.263, "b": 11.789, "c": 3.929}, "sites": [["Fr", "4g", 0.0085, 0.1959, 0], ["V", "4h", 0.1745, 0.5324, 0.5], ["O", "4h", 0.1697, 0.9734, 0.5], ["F", "4g", 0.1495, 0.5451, 0], ["F", "4h", 0.0456, 0.4021, 0.5], ["F", "4h", 0.219, 0.6881, 0.5]], "relaxed_in": "r²SCAN+U (U = 1 eV on V)", "starting_structure": "a guess, made by putting other elements into another crystal's structure, with its cell estimated from like compounds, by learned potentials and a fit to DFT's volumes"}, "values": {"filled_shells": {"V 3d": {"electrons_per_atom": 2.9, "centre_eV": -3.21, "lower_mark_eV": -6.0, "upper_mark_eV": 0.0}, "O 2p": {"electrons_per_atom": 4.6, "centre_eV": -3.04, "lower_mark_eV": -4.6, "upper_mark_eV": -2.5}, "F 2p": {"electrons_per_atom": 5.7, "centre_eV": -4.37, "lower_mark_eV": -6.1, "upper_mark_eV": -3.0}}, "shares_within_0.3_eV_of_the_valence_band_top_percent": {"V 3d": 79, "F 2p": 19, "the rest": 2}, "shares_within_0.3_eV_of_the_conduction_band_bottom_percent": {"V 3d": 70, "O 2p": 23, "F 2p": 3, "the rest": 4}, "shares_of_the_highest_filled_state_percent": {"V 3d": 79, "F 2p": 20, "the rest": 2}, "shares_of_the_lowest_empty_state_percent": {"V 3d": 71, "O 2p": 22, "F 2p": 2, "the rest": 5}}, "ground_state": {"method": "r²SCAN+U", "program": "our DFT code", "energy_above_hull_meV_per_atom": 0, "magnetic_order": "antiferromagnetic"}, "notes_on_the_results": {"notes": ["The remaining notes are on the crystal's structure and ground state.", "The electrons with a U may settle in several states, and this is the lowest that a search found in this cell."]}, "run_times": {"this_property": ["Our DFT code, r²SCAN+U single point with density of states (48 atoms, 36 k-points, 210-point k-mesh for the density of states, spin-polarised): 6.8 min on 16 vCPUs (Intel Xeon)."]}}